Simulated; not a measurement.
{"film": "amorphous In–Zn oxide (In:Zn = 1:3)", "defect": "an oxygen vacancy", "method": "Plane-wave PAW DFT in VASP 6.6.1, with the potentials In_d, Ga_d_GW, Zn, O and H, at 450 eV, in a periodic amorphous cell of about 72 metal atoms, made self-consistent at the one k-point (¼, ¼, ¼). Each run begins with a rough one in PBEsol, which in a charged cell gives a BRMIX warning, as it starts from neutral atoms. Every run is a single point at a structure that r²SCAN relaxed in our DFT code, in a cell that a learned potential had quenched. A defect's structure is a minimum from a search about one site. It needn't be the lowest there, nor its charge the stable one. The cell has one defect for about 100 O, and a uniform background cancels any charge. Its O are matched to the perfect film's by the least movement, which also names any vacant site, and a distance from the defect is from the nearest of that site and its H. r²SCAN and LAK are meta-GGAs, and HSE06 is a screened hybrid. A quadrupole coupling, as NMR sees it, is C_Q = eQV_zz/h, where V_zz is the largest principal value in size of the electric field gradient at the nucleus, with the atoms at rest and no spin. η is that tensor's asymmetry, from 0 to 1, and near 1 the sign of C_Q means little. Q is 2.85783 for ²H, −25.58 for ¹⁷O, 772 for ¹¹⁵In, 107 for ⁷¹Ga and 122 for ⁶⁷Zn, in mb (Pyykkö, Mol. Phys. 116, 1328, 2018), the last good to 8%. The cores are frozen, so their polarisation is left out. The atoms described are any H, any hydroxyl's O, the nearest metal to any H on metal and, where electrons are trapped, the nearby metal or pair of metals whose spheres gain most s electrons in r²SCAN. Beside an H, those must also match the metals that hold the electrons in our DFT code. If that leaves no O or no metal, the most changed one is added, which is that within 4 Å whose 1s level the defect moves most, up or down. In, Ga and Zn count as bonded to O within 2.65, 2.35 and 2.5 Å, and to H within 2.45, 2.2 and 2.25, and H to O within 1.3.", "film's_making": "The film is modelled by 7 cubic, periodic and stoichiometric cells of 153 atoms, with no surface and no hydrogen of their own. A learned potential cooled each from a melt, at 30 K/ps from 1,900 to 700 K, at no pressure. Most compositions were cooled more slowly, but those like this one then tend to crystallise. 3 more of this film's cells were dropped for beginning to crystallise. r²SCAN relaxed the cells to zero pressure, though a cube keeps a shear stress of about 1 GPa, and aged them: it put a vacancy (neutral, and +2) or a proton at each O, or a hydride beside each metal atom, relaxed, undid that and relaxed again, and kept any form that was over 0.04 eV lower with no O–O or metal–metal bond. A wider search can still find lower ones. A sputtered or ALD film isn't made so, and its structure may differ.", "known_errors": "Against PySCF's r²SCAN with all electrons in 11 small molecules, the gradients at In, Ga and Zn were on average 10 to 12% too small with the usual potentials, and 2 to 4% with semicore ones, which free the next s and p shells. With either they were about 4% too small at O, and 3% too large at H. In four cells of amorphous InGaZnO₄, semicore potentials raised In's by 10%, Ga's by 9% and Zn's by 4%. No value here is corrected for that. In five defects' cells with the usual potentials, a cutoff of 600 eV or four k-points moved an element's in r²SCAN by under 1% on average. No larger cell was tried, and no second code has repeated a film.", "lab_check": "Against seven measured couplings of Zn, Ga and O in crystalline oxides and hydroxides, r²SCAN's median miss was 20%, which misses our bar of 15%, LAK's 20% and HSE06's 18%. r²SCAN's were 20 to 26% too small at three Ga, 43% at the one Zn, and up to 17% too large at three O. With semicore potentials, which we tried afterwards, its median miss was 18%. We found none at In or H, or in a film.", "series": "Quadrupole couplings: oxygen vacancies in amorphous In–Zn oxide (In:Zn = 1:3)", "cell": {"name": "cell 6, site 133", "atoms_with_no_defect": "In18 Zn54 O81", "side_Å": 12.46, "film's_density_g/cm³": 6.03}, "charge": "+2", "metals_about_the_vacant_site_in_the_perfect_film": "In2Zn", "atoms_within_4_Å_of_the_defect_or_described_below,_by_their_numbers_in_this_cell,_xyz_in_Å": "the vacant site: 0.00 0.00 0.00; O 89: -1.64 1.17 1.23; O 103: 0.21 1.90 -1.50; In 16: 0.13 2.31 0.74; In 3: -2.43 -0.30 0.08; Zn 57: -0.25 0.36 -2.62; O 148: -2.11 -0.10 -2.06; Zn 29: 2.87 0.21 0.72; O 143: 2.20 1.96 0.51; O 125: -1.71 -2.13 1.24; O 130: 0.42 -0.96 2.93; O 87: 2.87 -1.69 0.56; Zn 40: 2.15 2.12 -1.55; O 88: 0.90 -1.14 -3.09; Zn 35: 1.66 -2.15 2.19; O 105: 3.12 0.45 -1.57; O 121: 0.35 -3.41 -1.07; Zn 58: -0.57 -3.58 0.64; O 139: 0.09 2.34 2.92; Zn 38: 1.09 0.64 3.61; Zn 22: -1.70 1.45 3.19; Zn 61: -1.23 -1.83 3.29; Zn 31: 0.00 -2.81 -2.84", "nuclei": [{"nucleus": "¹⁷O of atom 105", "is": "the most changed O within 4 Å", "neighbours_(and_how_many_O_each_metal_has)": "Zn at 1.92 Å (4 O), Zn at 1.93 Å (4 O), In at 2.06 Å (5 O), Zn at 2.32 Å (4 O)", "from_the_defect_Å": 3.52, "in_the_perfect_film": "Zn at 1.94 Å (4 O), Zn at 1.96 Å (4 O), In at 2.10 Å (5 O), Zn at 2.15 Å (4 O)", "moved_from_there_Å": 0.11, "in_the_perfect_film_in_r²SCAN": {"C_Q_MHz": -2.15, "η": 0.8}, "C_Q_MHz": {"r²SCAN": 2.42, "LAK": 2.18, "HSE06": 2.58}, "η": {"r²SCAN": 0.72, "LAK": 0.68, "HSE06": 0.77}}, {"nucleus": "⁶⁷Zn of atom 57", "is": "the most changed metal within 4 Å", "neighbours": "O at 1.95, 1.95, 2.00 and 2.10 Å; nearest metal Zn at 2.86 Å", "from_the_defect_Å": 2.65, "in_the_perfect_film": "O at 1.96, 1.96, 1.97 and 2.04 Å; nearest metal Zn at 3.00 Å", "moved_from_there_Å": 0.67, "in_the_perfect_film_in_r²SCAN": {"C_Q_MHz": 11.5, "η": 0.7}, "C_Q_MHz": {"r²SCAN": 19.5, "LAK": 19.9, "HSE06": 19.8}, "η": {"r²SCAN": 0.82, "LAK": 0.81, "HSE06": 0.86}}], "other_atoms_within_4_Å": {"columns": "the atom (and its neighbours), its distance from the defect in Å, C_Q in MHz in the perfect film in r²SCAN, the same here in r²SCAN, LAK and HSE06, and η here in r²SCAN", "rows": ["O 89 (In3Zn) 2.36 -2.01 3.74 3.52 3.89 0.47", "O 103 (InZn3, was Zn4) 2.43 1.66 -2.36 -2.22 -2.49 0.41", "In 16 (6 O, was 5 O) 2.43 169 217 214 228 0.87", "In 3 (5 O) 2.45 -184 222 218 234 0.90", "O 148 (InZn3) 2.95 -2.76 -3.59 -3.49 -3.77 0.52", "Zn 29 (4 O) 2.97 37.8 46.2 47.2 46.7 0.69", "O 143 (InZn3) 2.99 2.10 2.35 2.32 2.44 0.47", "O 125 (InZn3) 3.01 2.06 2.41 2.35 2.47 0.75", "O 130 (Zn3) 3.11 4.61 4.69 4.28 4.90 0.48", "O 87 (InZn3) 3.37 2.86 3.31 3.09 3.44 0.40", "Zn 40 (4 O) 3.39 17.1 22.0 22.6 22.4 0.09", "O 88 (InZn3) 3.42 2.16 2.56 2.41 2.64 0.28", "Zn 35 (4 O) 3.49 -22.6 -22.0 -22.3 -23.1 0.30", "O 121 (InZn3) 3.59 2.49 -2.76 -2.61 -2.92 0.78", "Zn 58 (4 O) 3.68 -16.0 -15.7 -15.9 -16.5 0.40", "O 139 (InZn3) 3.74 3.08 2.72 2.66 2.82 0.70", "Zn 38 (4 O) 3.83 -37.6 -31.9 -32.3 -33.8 0.47", "Zn 22 (4 O, was 5 O) 3.90 -14.3 -14.4 -14.8 -15.0 0.41", "Zn 61 (4 O) 3.96 -18.2 -21.2 -21.5 -22.3 0.49", "Zn 31 (4 O) 4.00 19.4 22.0 22.4 22.5 0.12"]}, "run_times": ["r²SCAN ground state, with core levels and field gradients, in VASP, 2 runs (152 to 153 atoms): 536 to 590 s each on 16 vCPUs (Intel Xeon).", "LAK ground state, with core levels and field gradients, in VASP (152 atoms): 684 s on 16 vCPUs (AMD EPYC).", "HSE06 ground state, with core levels and field gradients, in VASP (152 atoms): 1,626 s on 16 vCPUs (Intel Xeon)."]}